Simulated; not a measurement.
{"formula": "Cs3Ce2ZrS6", "space_group": "C2/m", "property": "orbital make-up of the electronic states", "method": {"name": "r²SCAN+rVV10, with Löwdin's projections of the states", "program": "our DFT code", "known_error": "In our tests on 61 crystals, our DFT code and VASP agreed within 0.05 eV on a centre and 1 point on a share nine times in ten, but another choice of orbitals often changes a share by 10 to 60% of itself, and typically moves a centre by 0.1 eV, or by 0.3 for an early metal's d and 0.7 for a metal's p."}, "notes": ["Our DFT code projects the states on free atoms' orbitals, made orthogonal by Löwdin's method, and our own script averages over energy, so counts and shares are approximate.", "A shell's centre is the mean energy of the middle 80% of its filled states, over all its element's atoms, and its marks are the means around their 10% and 90% points. Its count includes its share of the bonds, so a formally empty shell has one too.", "Energies are from the Fermi level, and states are counted down to −12 eV, or −17 for Cs 5p, Ce 5d, Zr 4d and S 3p. A shell may have gaps between its marks, so its centre is a mean and needn't be a level. Weight in a distant band can pull a mark far out, and the centre too.", "Densities of states are of both spins, and are converged to about 5%, except beside narrow peaks and in dips. Those at the Fermi level are averaged over about 0.1 eV, so beside a steep edge they take in its tail.", "The empty d shell of Cs isn't projected on, though those of Ca, Sr and Ba are. So the other atoms' figures take in part of that weight, and can read up to about a fifth higher than they would beside one of those three.", "The rest of the states lies in shells that aren't named, such as most elements' outer s, or in no orbital, as between the atoms. Most metals' empty p shells aren't projected on, so their neighbours' counts and shares take in part of that weight.", "The d shell of Ce is wide enough to take in part of the neighbours' states, so its weight in the filled states and at the Fermi level can be too high.", "These states are calculated without spin–orbit coupling, which would split Ce 4f and Cs 5p.", "The remaining notes are on the crystal's structure and ground state.", "r²SCAN leaves the 4f electron of trivalent Ce at the Fermi level, which can make an insulator a metal. A partly filled 4f shell has several states in r²SCAN, and a calculation can end in one that is up to 0.1 eV per atom above the lowest.", "r²SCAN+rVV10 can give a metal moments that are too large, or that the real one lacks, and can choose the wrong order."], "caution": "The crystal's structure or ground state is in some doubt; see the notes after the results.", "structure": {"cell": {"a": 7.096, "b": 12.278, "c": 8.364, "beta": 106.44}, "sites": [["Cs", "2a", 0, 0, 0], ["Cs", "4g", 0, 0.3296, 0], ["Ce", "4h", 0, 0.1666, 0.5], ["Zr", "2d", 0, 0.5, 0.5], ["S", "4i", 0.2534, 0, 0.6861], ["S", "8j", 0.2163, 0.3455, 0.6845]], "relaxed_in": "r²SCAN+rVV10", "starting_structure": "a calculated one from the Alexandria database"}, "values": {"filled_shells": {"Cs 5p": {"electrons_per_atom": 5.9, "centre_eV": -10.42, "lower_mark_eV": -11.0, "upper_mark_eV": -10.1}, "Ce 5d": {"electrons_per_atom": 1.8, "centre_eV": null, "lower_mark_eV": null, "upper_mark_eV": -2.1}, "Ce 4f": {"electrons_per_atom": 1.2, "centre_eV": -0.84, "lower_mark_eV": -3.2, "upper_mark_eV": -0.5}, "Zr 4d": {"electrons_per_atom": 2.6, "centre_eV": null, "lower_mark_eV": null, "upper_mark_eV": -0.8}, "S 3p": {"electrons_per_atom": 4.8, "centre_eV": -3.97, "lower_mark_eV": -5.0, "upper_mark_eV": -3.0}}, "states_at_the_fermi_level_per_eV_per_atom": 0.48, "mean_states_per_eV_per_atom_in_ranges_from_the_fermi_level": {"−1.5 to 0 eV": 0.17, "−0.3 to 0 eV": 0.27, "0 to 0.3 eV": 0.82, "0 to 1.5 eV": 1.58}, "shares_at_the_fermi_level_percent": {"Zr 4d": 39, "Ce 5d": 22, "Ce 4f": 17, "S 3p": 8, "the rest": 14}, "states_at_the_fermi_level_per_eV_per_atom_of_its_element": {"Ce 5d": 0.62, "Ce 4f": 0.49, "Zr 4d": 2.24, "S 3p": 0.081}}, "ground_state": {"method": "r²SCAN+rVV10", "program": "our DFT code", "energy_above_hull_meV_per_atom": 59, "magnetic_order": "antiferromagnetic", "kind_of_order_is_decided_in_this_method": false}, "notes_on_the_results": {"notes": ["Part of Ce 5d lies far down, among the s bands, which pull its lower mark down to −13.5 eV, and can pull its centre too, which comes out at −5.14 eV, so neither is given as a value.", "Part of Zr 4d lies far down, among the s bands, which pull its lower mark down to −9.9 eV, and can pull its centre too, which comes out at −4.37 eV, so neither is given as a value.", "Within 1.5 eV of the Fermi level the density of states, per eV and atom and averaged over about 0.1 eV, is highest (3.59) at +1.35 eV. Unaveraged, it is under 0.002, as in a gap or a very light band, from about −2.78 to −0.68 eV.", "The remaining notes are on the crystal's structure and ground state.", "The magnetic order is undecided, since the states that were compared may fill their orbitals differently."]}, "run_times": {"this_property": ["Our DFT code, r²SCAN+rVV10 single point with density of states, with its SCF unconverged, 2 runs (24 atoms, 480-point k-mesh for the density of states, spin-polarised): 8.8 min (75 k-points) and 34 min (280 k-points) on 16 vCPUs (Intel Xeon).", "Our DFT code, r²SCAN+rVV10 single point with density of states, 2 runs (24 atoms, 480-point k-mesh for the density of states, spin-polarised): 31 min (75 k-points) and 84 min (280 k-points) on 32 vCPUs (Intel Xeon).", "Together these used 73 vCPU-hours."]}}